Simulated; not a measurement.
{"material": "amorphous SiO₂/largely crystalline HfO₂ with an oxide layer of 50% B and 50% Ca, at 10.9×10¹⁴ cations/cm²", "family": "thinner and thicker dipole layers between amorphous silica and largely crystalline hafnia", "design": {"dopant": "B", "codopant": "Ca", "share": 50, "cations": 12}, "added_cations_1e14_per_cm2": {"B": 5.44, "Ca": 5.44}, "method": "Learned potentials made this structure. NEP89 quenched the two films, and PET-MAD relaxed them, and then, with every mass set to 25 u, melted the middle of the stack at 5000 K, held it at 3200 K for 4.5 ps, cooled it to 1400 K in 9 ps and then to 100 K, and relaxed it. r²SCAN at 500 eV (PAW, Γ point, dipole correction) then relaxed it for up to 12 steps, towards 0.12 eV/Å. Atoms tagged 0 stayed where the potentials put them, and those tagged 2 moved as one body. The undoped stacks' and crystalline oxides' values were calculated beforehand in the DFT code, with the same PAW files. A threshold shift is the vacuum step of a blank, which is the same stack with a layer of HfO₂, less this stack's. The blank's layer has as many cations as this one. What HSE06 adds to the blank is taken from a blank with eight. No cell was tested for whether bonds still join the silica to the hafnia.", "check_against_measurements": "At this dose the method failed its check. With La, Al and Y, mean shifts from the blank were 0.37 V off, where predicting no shift gives 0.29, though the three came out in the measured order. From the stack with no layer, which wasn't the check's zero, they were 0.20 V off. The measured values were interpolated or scaled from other doses, and the other elements and quantities are unchecked at this one. No measured shift was compared for B. No measured shift was compared for Ca.", "limits": "There is no silicon channel, gate metal or fixed charge, and the layer was put at the interface by hand. The potentials have no explicit long-range electrostatics. PET-MAD's energies favour large dipoles more than r²SCAN's do, so it probably exaggerates differences between layers. The slab's free faces can set its gap. The melt's height is fixed by an assumed volume for each oxide, which the added thickness mostly repeats.", "note": "This is one small glass. Its step scatters from glass to glass by 0.6 to 1.2 V, depending on the layer, so only the mean of many is a prediction. A state's shares are as the DFT code divides it among the atoms, and another division would give other shares.", "zero_of_the_shifts": "The blank only adds HfO₂ to HfO₂, which should shift nothing, yet its vacuum step lies 0.41 ± 0.05 V from that of the stack with no layer, for an unknown cause. So the zero of these shifts is unsure by about that much, and those from the blank were mostly more negative than the measured ones.", "threshold_shift_of_all_cells_V": {"mean": -0.853, "standard_error": 0.074, "cells": 128, "mean_from_the_stack_with_no_layer": -0.443}, "r2SCAN": {"vacuum_step_hafnia_less_silica_eV": -1.669, "slab_gap_eV": 3.034, "highest_filled_state_shares": {"O": 0.95, "Si": 0.04, "Hf": 0.0, "B": 0.0, "Ca": 0.02}, "lowest_empty_state_shares": {"O": 0.39, "Si": 0.0, "Hf": 0.61, "B": 0.0, "Ca": 0.0}, "threshold_shift_V": -0.045, "largest_force_left_eV_per_angstrom": 0.075, "dopants": {"B": {"effective_coordination_number": 2.97, "oxygen_bond_angstrom": 1.375, "share_of_its_oxygens_on_Si": 0.24, "share_of_its_oxygens_on_Hf": 0.59}, "Ca": {"effective_coordination_number": 4.72, "oxygen_bond_angstrom": 2.352, "share_of_its_oxygens_on_Si": 0.59, "share_of_its_oxygens_on_Hf": 0.32}}, "Si_O_Si_bridges": 42, "oxygens_on_one_Si": 13, "O_O_bonds": 0}, "structure_from_the_learned_potentials": {"cell_angstrom": [10.5, 10.5, 30.0], "elements": "O Si Si O O Si Si O O Si O O O O O O Si Si O O O O O Si O O O O O Si O O Si Si Si O O O O O Si O Si O O Si O Si O O O O O O Si Si Si O Si O Si O O O O O Si Si Si O O O O O O O Hf O O Hf Hf O Hf O Hf O O Hf O O O Hf O O Hf O Hf O O Hf O O O O Hf O O O Hf Hf O O O Hf O Hf O Hf O O O Hf O Hf O Hf O O O Hf O O Hf O O Hf O Hf O O O Hf O O B O B O B O Ca Ca O B O O O Ca O O B O Ca B O Ca O O Ca O O", "tags": "011101101001001000001100111100000101100011010011010001100011010011011000122121121211212112122221111211222212211222212111211221121211122122112122111111111111111111111111111", "positions_angstrom": [[3.617, 1.126, 7.531], [9.426, 0.674, 12.147], [8.292, 8.397, 15.038], [7.151, 0.294, 9.576], [2.63, 7.328, 5.704], [7.481, 0.346, 16.53], [3.318, 0.463, 11.074], [6.095, 4.151, 5.942], [8.02, 6.34, 10.958], [1.507, 3.139, 6.327], [9.418, 0.23, 6.158], [1.76, 8.112, 10.112], [2.141, 4.634, 6.088], [0.182, 6.115, 6.15], [6.24, 2.916, 10.291], [10.441, 2.784, 5.995], [6.279, 2.517, 6.132], [1.749, 6.162, 6.48], [7.219, 9.412, 7.01], [8.988, 1.961, 8.081], [2.274, 9.842, 11.654], [7.645, 8.473, 13.532], [2.459, 2.173, 5.43], [8.832, 9.543, 7.111], [6.218, 2.391, 12.946], [6.461, 9.864, 17.315], [8.004, 3.926, 12.185], [1.073, 5.891, 14.627], [9.32, 8.074, 6.715], [2.61, 7.685, 8.8], [4.846, 8.746, 6.471], [6.202, 2.205, 7.731], [6.778, 5.261, 6.932], [6.122, 9.655, 10.061], [9.443, 6.507, 7.086], [9.367, 1.27, 10.621], [4.684, 10.269, 10.456], [1.699, 2.822, 7.922], [9.465, 6.393, 8.718], [7.808, 2.2, 5.68], [0.089, 6.853, 13.801], [5.512, 4.863, 11.893], [3.26, 8.761, 6.248], [9.927, 8.148, 10.768], [5.09, 1.649, 5.415], [9.194, 1.832, 6.456], [2.756, 1.482, 9.936], [0.922, 8.728, 11.407], [9.324, 9.931, 8.61], [10.19, 5.386, 11.036], [3.969, 6.852, 9.114], [2.619, 8.9, 7.726], [6.53, 4.688, 8.432], [0.973, 7.688, 12.746], [6.336, 3.532, 11.835], [3.077, 2.262, 8.558], [6.088, 8.315, 7.377], [6.265, 6.781, 6.887], [9.526, 6.698, 10.259], [7.927, 0.029, 12.414], [3.602, 1.123, 5.9], [3.548, 1.29, 12.424], [8.343, 5.433, 6.587], [1.749, 6.509, 8.088], [9.856, 7.85, 14.937], [0.116, 4.564, 16.325], [5.746, 3.326, 8.809], [8.691, 0.806, 9.236], [8.828, 5.275, 11.958], [5.972, 8.356, 9.01], [3.092, 10.142, 5.398], [4.138, 3.494, 8.658], [0.73, 0.146, 18.815], [0.244, 7.891, 22.579], [0.292, 9.643, 24.534], [9.327, 5.994, 20.733], [1.658, 9.641, 23.059], [3.336, 0.505, 15.239], [5.997, 1.624, 18.75], [6.907, 2.634, 23.077], [0.148, 7.774, 20.466], [5.496, 0.889, 22.589], [8.088, 6.164, 19.209], [4.045, 3.019, 20.409], [9.499, 4.385, 24.169], [8.362, 0.556, 19.701], [8.351, 9.638, 24.599], [0.152, 4.44, 20.483], [5.498, 3.905, 16.182], [8.018, 4.384, 22.791], [4.606, 6.05, 17.076], [6.907, 6.135, 23.077], [3.094, 9.639, 24.593], [8.353, 6.138, 24.599], [1.658, 2.64, 23.056], [4.107, 8.166, 18.553], [5.329, 7.912, 20.331], [3.683, 4.01, 17.734], [2.356, 9.597, 16.935], [6.91, 9.636, 23.073], [9.302, 9.419, 20.891], [0.686, 2.882, 17.9], [5.537, 2.634, 24.55], [5.491, 4.384, 22.591], [1.657, 6.141, 23.059], [2.773, 7.891, 22.775], [6.69, 6.208, 20.942], [8.022, 7.886, 22.786], [9.497, 7.887, 24.169], [5.484, 4.478, 20.509], [1.622, 7.841, 19.012], [5.493, 7.88, 22.59], [8.352, 2.634, 24.602], [9.499, 0.888, 24.168], [5.538, 6.133, 24.55], [2.594, 9.7, 19.122], [0.242, 4.39, 22.578], [5.011, 1.204, 20.382], [4.252, 9.752, 20.481], [6.591, 7.502, 18.788], [0.294, 2.64, 24.535], [2.422, 2.877, 18.984], [6.604, 2.632, 20.957], [4.24, 4.388, 24.171], [5.536, 9.637, 24.54], [2.928, 6.292, 18.428], [1.288, 6.197, 21.072], [2.775, 0.889, 22.773], [3.426, 1.091, 18.789], [4.24, 7.887, 24.171], [4.244, 6.082, 20.096], [9.503, 4.507, 18.465], [10.384, 0.806, 20.448], [2.771, 4.393, 22.775], [0.293, 6.138, 24.536], [7.805, 2.507, 19.058], [0.246, 0.894, 22.577], [4.242, 0.887, 24.17], [1.43, 9.612, 20.946], [1.374, 2.54, 20.768], [8.024, 0.887, 22.782], [5.625, 8.032, 16.991], [3.095, 2.64, 24.586], [3.094, 6.141, 24.59], [8.114, 9.933, 20.425], [7.267, 7.524, 15.901], [0.958, 5.591, 15.964], [1.601, 6.372, 16.86], [7.461, 9.25, 12.435], [4.325, 8.908, 15.734], [7.935, 2.67, 14.339], [0.285, 8.577, 17.162], [6.603, 1.072, 15.366], [3.313, 9.824, 15.971], [0.032, 9.997, 12.216], [6.862, 9.534, 20.834], [9.819, 1.69, 13.316], [1.646, 0.744, 13.551], [8.24, 1.608, 17.25], [8.607, 9.828, 15.807], [4.691, 4.644, 16.908], [6.891, 4.41, 19.012], [5.624, 6.403, 10.395], [10.459, 3.981, 17.574], [9.4, 2.707, 20.365], [4.828, 1.844, 16.789], [6.603, 8.84, 11.431], [9.448, 7.589, 18.736], [5.201, 0.584, 13.682], [1.743, 4.794, 19.225], [9.287, 5.949, 13.359]]}, "structure_after_r2SCAN": {"cell_angstrom": [10.5, 10.5, 30.0], "elements": "O Si Si O O Si Si O O Si O O O O O O Si Si O O O O O Si O O O O O Si O O Si Si Si O O O O O Si O Si O O Si O Si O O O O O O Si Si Si O Si O Si O O O O O Si Si Si O O O O O O O Hf O O Hf Hf O Hf O Hf O O Hf O O O Hf O O Hf O Hf O O Hf O O O O Hf O O O Hf Hf O O O Hf O Hf O Hf O O O Hf O Hf O Hf O O O Hf O O Hf O O Hf O Hf O O O Hf O O B O B O B O Ca Ca O B O O O Ca O O B O Ca B O Ca O O Ca O O", "tags": "011101101001001000001100111100000101100011010011010001100011010011011000122121121211212112122221111211222212211222212111211221121211122122112122111111111111111111111111111", "positions_angstrom": [[3.617, 1.126, 7.531], [9.501, 0.679, 12.167], [8.703, 8.18, 14.803], [7.179, 0.304, 9.595], [2.63, 7.328, 5.704], [7.874, 0.123, 16.23], [3.367, 0.466, 11.072], [6.095, 4.151, 5.942], [8.094, 6.331, 10.988], [1.507, 3.139, 6.327], [9.418, 0.23, 6.158], [1.751, 8.183, 10.056], [2.141, 4.634, 6.088], [0.182, 6.115, 6.15], [6.238, 2.911, 10.288], [10.441, 2.784, 5.995], [6.279, 2.517, 6.132], [1.749, 6.162, 6.48], [7.219, 9.412, 7.01], [8.988, 1.961, 8.081], [2.345, 9.837, 11.658], [8.099, 8.288, 13.293], [2.459, 2.173, 5.43], [8.832, 9.543, 7.111], [6.278, 2.422, 12.943], [6.944, 9.589, 17.066], [8.07, 3.894, 12.103], [1.439, 5.642, 14.308], [9.32, 8.074, 6.715], [2.61, 7.685, 8.8], [4.846, 8.746, 6.471], [6.202, 2.205, 7.731], [6.778, 5.261, 6.932], [6.181, 9.638, 10.068], [9.443, 6.507, 7.086], [9.426, 1.245, 10.623], [4.768, 10.253, 10.544], [1.699, 2.822, 7.922], [9.465, 6.393, 8.718], [7.808, 2.2, 5.68], [0.381, 6.637, 13.634], [5.587, 4.888, 11.9], [3.26, 8.761, 6.248], [9.953, 8.169, 10.776], [5.09, 1.649, 5.415], [9.194, 1.832, 6.456], [2.79, 1.452, 9.924], [0.976, 8.744, 11.391], [9.324, 9.931, 8.61], [10.272, 5.386, 10.959], [3.969, 6.852, 9.114], [2.619, 8.9, 7.726], [6.53, 4.688, 8.432], [1.14, 7.597, 12.604], [6.392, 3.547, 11.819], [3.077, 2.262, 8.558], [6.088, 8.315, 7.377], [6.265, 6.781, 6.887], [9.571, 6.715, 10.251], [8.011, -0.022, 12.392], [3.602, 1.123, 5.9], [3.626, 1.313, 12.399], [8.343, 5.433, 6.587], [1.749, 6.509, 8.088], [10.256, 7.613, 14.834], [0.578, 4.233, 15.988], [5.746, 3.326, 8.809], [8.721, 0.81, 9.244], [8.932, 5.217, 11.904], [5.972, 8.356, 9.01], [3.092, 10.142, 5.398], [4.138, 3.494, 8.658], [1.172, -0.182, 18.489], [0.728, 7.592, 22.26], [0.776, 9.343, 24.215], [9.815, 5.697, 20.413], [2.142, 9.341, 22.74], [3.718, 0.302, 15.054], [6.468, 1.332, 18.452], [7.391, 2.334, 22.759], [0.625, 7.473, 20.151], [5.98, 0.589, 22.27], [8.567, 5.879, 18.895], [4.538, 2.71, 20.116], [9.983, 4.085, 23.851], [8.849, 0.272, 19.381], [8.835, 9.339, 24.28], [0.646, 4.146, 20.158], [6.151, 3.645, 15.941], [8.502, 4.084, 22.472], [5.131, 5.75, 16.788], [7.391, 5.836, 22.758], [3.578, 9.339, 24.275], [8.837, 5.839, 24.28], [2.142, 2.34, 22.738], [4.573, 7.865, 18.259], [5.809, 7.6, 20.028], [4.27, 3.664, 17.427], [2.81, 9.276, 16.664], [7.394, 9.336, 22.754], [9.779, 9.125, 20.575], [1.199, 2.603, 17.604], [6.021, 2.335, 24.231], [5.975, 4.084, 22.272], [2.141, 5.841, 22.74], [3.257, 7.592, 22.456], [7.18, 5.904, 20.63], [8.505, 7.586, 22.467], [9.981, 7.588, 23.85], [5.968, 4.176, 20.196], [2.083, 7.531, 18.677], [5.977, 7.58, 22.272], [8.836, 2.334, 24.284], [9.983, 0.588, 23.849], [6.022, 5.833, 24.231], [3.079, 9.386, 18.815], [0.725, 4.09, 22.259], [5.501, 0.884, 20.082], [4.735, 9.439, 20.177], [7.064, 7.216, 18.491], [0.778, 2.341, 24.216], [2.938, 2.586, 18.694], [7.095, 2.333, 20.644], [4.724, 4.089, 23.853], [6.02, 9.337, 24.222], [3.41, 5.999, 18.107], [1.775, 5.905, 20.747], [3.259, 0.589, 22.454], [3.902, 0.777, 18.497], [4.724, 7.588, 23.853], [4.74, 5.772, 19.78], [10.022, 4.244, 18.147], [10.87, 0.511, 20.13], [3.255, 4.093, 22.456], [0.777, 5.839, 24.217], [8.278, 2.22, 18.761], [0.73, 0.594, 22.258], [4.725, 0.588, 23.851], [1.913, 9.318, 20.621], [1.866, 2.236, 20.449], [8.508, 0.587, 22.464], [6.078, 7.792, 16.705], [3.578, 2.34, 24.267], [3.578, 5.842, 24.272], [8.597, 9.648, 20.105], [7.693, 7.259, 15.63], [1.418, 5.264, 15.63], [2.158, 5.954, 16.522], [7.689, 9.153, 12.336], [4.801, 8.717, 15.462], [7.941, 2.772, 14.407], [0.682, 8.45, 16.915], [6.912, 0.813, 15.124], [3.753, 9.59, 15.711], [0.113, 9.993, 12.248], [7.342, 9.263, 20.516], [9.875, 1.712, 13.314], [1.785, 0.79, 13.55], [8.647, 1.401, 16.917], [9.011, 9.626, 15.527], [5.276, 4.358, 16.639], [7.382, 4.12, 18.702], [5.63, 6.422, 10.41], [10.951, 3.683, 17.254], [9.894, 2.423, 20.044], [5.237, 1.577, 16.532], [6.719, 8.798, 11.407], [9.911, 7.317, 18.44], [5.456, 0.472, 13.374], [2.28, 4.487, 18.937], [9.508, 5.777, 13.319]]}, "run_times": ["melt and quench of 2 cells with the learned potential PET-MAD, 64 runs (171 atoms): 2,069 to 6,524 s each on 4 vCPUs (AMD EPYC, Intel Xeon).", "r²SCAN relaxation, 128 runs (171 atoms): 123 to 849 s each on 16 vCPUs (AMD EPYC, Intel Xeon).", "HSE06 single point, 4 runs (171 atoms): 473 to 707 s each on 16 vCPUs (AMD EPYC)."]}